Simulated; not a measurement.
{"formula": "Zr3Al3C5", "space_group": "P6_3/mmc", "property": "core-level shift in X-ray photoemission", "of": {"line": "Zr 3d", "reference": "zirconium, in space group 194"}, "method": {"name": "r²SCAN without spin–orbit coupling, with a core electron lifted to the Fermi level on one atom in a supercell of 198 atoms, and the valence electrons relaxed (ΔSCF). Our own script subtracts the reference crystal's result", "program": "VASP 6.6.1", "known_error": "In our tests on 43 lines of metals it missed the measured shifts by 0.3 eV on average, and Pd's and Pt's in intermetallics were about 0.6 too high."}, "notes": ["The sites of Zr are numbered as the structure lists them, and a value without a site is the mean over its atoms.", "A positive shift is a higher binding energy than the reference's. The initial-state part is from the level's depth in the ground state, and the screening part is positive where the hole is screened less well than in the reference. Satellites, vibrations and surfaces are left out.", "The level's depth is from the crystal's own cell, and the screening part from two runs of the supercell with the same settings, with the hole and without. There the hole's atom is a species of its own, and the others may have softer PAW files.", "The reference was calculated at its measured structure."], "values": {"binding_energy_from_the_fermi_level_eV": 179.28, "binding_energy_shift_eV": 0.48, "initial_state_part_eV": -0.09, "screening_part_eV": 0.56, "binding_energy_from_the_fermi_level_by_site_eV": {"Zr1": 179.04, "Zr2": 179.4}, "binding_energy_shift_by_site_eV": {"Zr1": 0.24, "Zr2": 0.6}, "initial_state_part_by_site_eV": {"Zr1": -0.35, "Zr2": 0.05}, "screening_part_by_site_eV": {"Zr1": 0.59, "Zr2": 0.55}, "counted_from": "the Fermi level", "reference_counted_from": "the Fermi level"}, "structure": {"cell": {"a": 3.348, "c": 27.638}, "sites": [["Zr", "2a", 0, 0, 0], ["Zr", "4f", "1/3", "2/3", 0.5955], ["Al", "2b", 0, 0, 0.25], ["Al", "4f", "1/3", "2/3", 0.1774], ["C", "2c", "1/3", "2/3", 0.25], ["C", "4e", 0, 0, 0.1525], ["C", "4f", "1/3", "2/3", 0.0502]], "relaxed_in": "r²SCAN", "starting_structure": "a calculated one from the Materials Project"}, "ground_state": {"method": "r²SCAN", "program": "our DFT code", "energy_above_hull_meV_per_atom": 0, "magnetic_order": "none"}, "run_times": {"this_property": ["VASP, r²SCAN ground state with its core levels, 2 runs: 45 s (2 atoms, 5,733 k-points) and 2.8 min (22 atoms, 450 k-points) on 16 vCPUs (AMD EPYC).", "VASP, r²SCAN ΔSCF core-level binding energy from a ground state and a core-hole run, 3 runs: from 9.2 min (36 atoms, 48 k-points) to 4.7 h (198 atoms, 18 k-points) on 16 vCPUs (AMD EPYC), summing to 6.6 h.", "Together these used 107 vCPU-hours.", "Its runs, timed or not, include those on its reference."]}}